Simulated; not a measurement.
{"formula": "Nb2MnRh3", "space_group": "Cmmm", "property": "Bader charges", "method": {"name": "r²SCAN, with Bader's analysis of the density", "program": "our DFT code", "known_error": "In our tests on over 100 crystals, our DFT code's and VASP's mean charges of an element differed by 0.01 e in the median, and by about 0.3 e at most, in perchlorates, where our DFT code's match a calculation with all the electrons."}, "notes": ["A Bader charge is not an oxidation state: in a salt it's usually smaller, and in an alloy it also counts how the atoms share the space.", "Our own script averages the atoms' charges, and gives any maximum of the density on a bond between two like atoms of a non-metal or metalloid to those atoms.", "Electrons between the atoms, as in an electride, count as an atom's unless the density has a maximum there.", "The remaining notes are on the crystal's structure and ground state.", "r²SCAN can give a metal moments that are too large, or that the real one lacks, and can choose the wrong order."], "values": {"mean_charges_e": {"Nb": 1.19, "Mn": 0.54, "Rh": -0.98}, "mean_basin_volumes_Å3": {"Nb": 13.2, "Mn": 11.3, "Rh": 17.5}}, "structure": {"cell": {"a": 4.019, "b": 12.048, "c": 3.72}, "sites": [["Nb", "4i", 0, 0.3388, 0], ["Mn", "2a", 0, 0, 0], ["Rh", "2c", 0.5, 0, 0.5], ["Rh", "4j", 0, 0.1652, 0.5]], "relaxed_in": "r²SCAN", "starting_structure": "a calculated one from the Alexandria database"}, "ground_state": {"method": "r²SCAN", "program": "our DFT code", "energy_above_hull_meV_per_atom": 11, "magnetic_order": "ferromagnetic"}, "run_times": {"this_property": ["Our DFT code, r²SCAN single point with Bader charges (6 atoms, 972 k-points, spin-polarised): 81 s on 4 vCPUs (AMD EPYC)."]}}